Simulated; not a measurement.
{"formula": "Co", "space_group": "P6_3/mmc", "property": "plasma frequency and Fermi velocity", "method": {"name": "r²SCAN", "program": "The DFT code and BoltzTraP2 26.3.1", "known_error": "In our tests on 28 metals, its plasma frequencies missed the measured ones by 13% in the median and were mostly too high, most of all in the magnets Fe and FeSn, at 1.7 and 2.6 times the measured."}, "notes": ["BoltzTraP2 interpolated the bands from 630 irreducible k-points. The sums over the Fermi surface are at 300 K, without spin–orbit coupling. The plasma frequency is Drude's, unscreened. All electrons are taken to have one mean free path λ, which isn't calculated. Correlations that make electrons heavier are left out.", "These are the figures of the magnetic order that is given, and can change much with that order.", "The remaining notes are on the crystal's structure and ground state.", "A real form can lie above another if it is made at high pressure or temperature. DFT can also misrank two forms, as r²SCAN puts rutile above anatase, and hcp Co above bcc.", "r²SCAN can give a metal moments that are too large, or that the real one lacks, and can choose the wrong order."], "values": {"plasma_frequency_eV": 7.21, "rms_fermi_velocity_1e5_m_per_s": 5.17, "resistivity_times_mean_free_path_1e-16_ohm_m2": 6.29, "lowest_plasma_frequency_eV": 6.91, "highest_plasma_frequency_eV": 7.78, "resistivity_times_mean_free_path_along_best_axis_1e-16_ohm_m2": 4.79, "resistivity_times_mean_free_path_along_worst_axis_1e-16_ohm_m2": 7.47, "spin_polarisation_of_current_percent": 50}, "measured": ["Measured: plasma energy 3.97 eV (Drude fit by eye to infrared optical constants).", "Measured on Co (P63/mmc): product of resistivity and mean free path 12.2 10⁻¹⁶ Ω m² (film, by Fuchs' model, Fuchs-Sondheimer fit of resistivity against thickness)."], "structure": {"cell": {"a": 2.471, "c": 4.018}, "sites": [["Co", "2c", "1/3", "2/3", 0.25]], "relaxed_in": "r²SCAN", "starting_structure": "a measured one from the Crystallography Open Database"}, "ground_state": {"method": "r²SCAN", "program": "dft", "energy_above_hull_meV_per_atom": 34, "magnetic_order": "ferromagnetic"}, "notes_on_the_results": {"notes": ["The plasma frequency is 6.91 eV in the ab plane and 7.78 along c, with a root mean square of 7.21.", "The resistivity times λ is 7.47 × 10⁻¹⁶ Ω m² in the ab plane and 4.79 along c, with a harmonic mean of 6.29.", "The mean plasma frequency is 6.24 eV for the majority spin and 3.61 eV for the minority spin, which add in squares. In these sums the two spins have 0.12 and 0.66 states per eV and atom, with root-mean-square velocities of 11.3 and 2.82 × 10⁵ m/s. With one relaxation time, the current's spin polarisation is 50%, in favour of the majority spin.", "The remaining notes are on the crystal's structure and ground state.", "The crystal lies 34 meV per atom above another structure of this formula, one from the Materials Project in space group Im-3m."]}, "run_times": {"this_property": ["r²SCAN single point with band energies, 3 runs (2 atoms, 12,393 k-points, spin-polarised): from 17 s (bands at 630 k-points) to 29 s (bands at 280 k-points) on 4 vCPUs (AMD EPYC), summing to 67 s.", "BoltzTraP2, band interpolation and Boltzmann transport, 2 runs (2 atoms, 8 bands): 19 s (280 irreducible k-points) and 21 s (630 irreducible k-points) on 4 vCPUs (Intel Xeon).", "Together these used 7.1 vCPU-minutes."]}}